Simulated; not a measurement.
{"property": "hyperfine couplings of a paramagnetic defect, as ESR and ENDOR would see them", "host": "α-quartz SiO₂", "formula": "SiO2", "defect": "F on a site of O next to an interstitial F", "symbol": "F_O–F_i", "charge": -1, "spin_S": "1/2", "method": "Every coupling is calculated by DFT, and not measured, in the plane-wave PAW program VASP 6.6.1 (a patched build), with the tensors as in Szász, Hornos, Marsman and Gali (Phys. Rev. B 88, 075202). Each is under its method's name: the screened hybrid HSE06; DD-PBE0, an unscreened hybrid with a share of 1/ε∞ = 0.417 of exact exchange (with ε∞ from r²SCAN in our DFT code); the meta-GGA r²SCAN; or the GGA PBEsol. With less exact exchange a trapped carrier tends to spread further. The cell has 144 sites, on r²SCAN's lattice from our DFT code, with the Γ point alone, a cutoff of 400 eV and the PAW files F, O and Si_GW. The starting structure and the spin came from an earlier search over sites, shapes and spins, in r²SCAN and HSE06 in our DFT code. HSE06 relaxed it at that spin, aiming at forces under 0.05 eV/Å. Each method was then made self-consistent at that one structure and spin, from HSE06's orbitals. The contact term includes VASP's perturbative term for the core's polarisation at F and O, which VASP finds with a GGA's potential in every method. It leaves out the frozen core's polarisation at Si. The calculation is scalar-relativistic, with no spin–orbit coupling, and so has no g shift and no orbital term. It has no vibrations either. Nuclear spins, moments and abundances are from EasySpin's table, after Stone (IAEA INDC(NDS)-0658 and 0650).", "lab_check": "For nuclei other than transition-metal guests' own, the method passed its check against 73 measured couplings of 45 centres: HSE06's median error in a coupling's size was 7%, with 65 within 30%. DD-PBE0's was 7%, r²SCAN's 10% and PBEsol's 19%. HSE06's median error in 16 measured quadrupole couplings' sizes was 8%, and 58 of 71 centres had the point group of their source's model. Signs weren't checked, and many of the measured values were read from abstracts or from others' tables. Another 8 measured centres have no finished calculation.", "known_error": "In tests in HSE06 on a few centres, the largest coupling of the atom with the most spin changed by up to 7% in a cell twice as large (5 centres, in SiC, AlN, Si₃N₄ and HfO₂), by up to 3% with a higher cutoff and finer grids (9 centres), and by under 1% when relaxed further (10). In the first two of those tests, weaker couplings changed by up to 11% and 6%. All of those were at the Γ point. For five more centres in smaller cells of InGaZnO₄, In₂O₃ and ZnO, three of them at a mean-value point, the higher cutoff and finer grids changed none by over 4%. In narrower gaps the spin reaches further, and the errors are larger: for Se⁺ in Si, in PBEsol, 512 sites on a mesh changed the nearest Si's coupling by about 20%, and a weaker one by over a factor of two. Each PAW file was tested on a few small radicals or free ions, against all-electron X2C in PySCF in the same functional, with the coupling's operator by our own code. Each isotope below has VASP's error in a for the worst test with s-like spin, and for the worst with pure p or d spin, whose a comes from polarisation alone, where there was such a test. Those errors are percentages of the all-electron HSE06 value, and a positive one lies on the side away from zero. With p or d spin, much of r²SCAN's and PBEsol's difference from HSE06 in a is this error in the core's treatment, so b and the atoms' spins compare the functionals more fairly. The field gradients weren't tested in that way. Quadrupole couplings of B, Zn, Ga, Ge and In may be somewhat off. Searching 61 defects again, with three times the random moves, found a lower state at 7 of their 183 stable charges (4%).", "definitions": "Couplings are for H = S·A·I, with the state's whole spin S, and include the sign of the isotope's magnetic moment. The isotropic part a is the contact term. The axial part b is half of the dipolar principal value of largest size, so an axial tensor has a + 2b along its axis and a − b across it. At g = 2, 28.0 MHz splits a line by 1 mT. Vzz is the electric field gradient's principal value of largest size, and η is |Vxx − Vyy|/|Vzz|. In the methods other than HSE06, b and Vzz are from the principal values whose axes lie nearest to HSE06's. An atom's spin is the net spin, in electrons, of all the space that is nearer to it than to any other atom, so a vacancy's is shared among its neighbours. The parts by angular momentum are those within its PAW sphere, which misses much of a diffuse orbital and can take in some of a neighbour's. Places are in Å from the defect's middle. They and the axes are in the Cartesian frame of the primitive cell below. A small v is a vacancy.", "notes": ["In the search this charge was never the lowest, at any Fermi level in the gap, so it would be seen only out of equilibrium, as after light or irradiation."], "structure_in_HSE06": {"in_words": "One F lies between the sites, with 1 Si at 1.67 Å. One F lies between the sites, with 2 Si at 1.74 to 2.19 Å and 1 F at 2.26 Å. A 2-fold site of O is empty, 1.27 Å from the F and 1.62 Å from the F. Those two atoms are 2.26 Å apart.", "atoms_as_element_x_y_z_spin": ["F -0.94 -0.38 0.40 0.06", "F 0.63 0.59 -0.89 0.10", "Si 0.11 -1.06 -0.70 0.04", "Si 1.45 0.87 1.12 0.57"]}, "spin_on_all_atoms_by_element": {"HSE06": {"F": 0.16, "O": 0.22, "Si": 0.62}, "DD-PBE0": {"F": 0.16, "O": 0.21, "Si": 0.63}, "r²SCAN": {"F": 0.16, "O": 0.22, "Si": 0.62}, "PBEsol": {"F": 0.17, "O": 0.24, "Si": 0.6}}, "isotopes": {"¹⁹F": {"I": "1/2", "γ/2π_MHz/T": 40.078, "natural_abundance_percent": 100.0, "tests_on_radicals": {"with s-like spin": {"all_electron_a_in_HSE06_MHz": 999, "VASP's_error_percent": {"HSE06": -1, "r²SCAN": 7, "PBEsol": 0}}, "with pure p spin": {"all_electron_a_in_HSE06_MHz": 153, "VASP's_error_percent": {"HSE06": 32, "r²SCAN": 205, "PBEsol": 59}}, "VASP's_error_in_b_in_HSE06_percent": 1}}, "²⁹Si": {"I": "1/2", "γ/2π_MHz/T": -8.465, "natural_abundance_percent": 4.6832, "tests_on_radicals": {"with s-like spin": {"all_electron_a_in_HSE06_MHz": -416, "VASP's_error_percent": {"HSE06": 1, "r²SCAN": -5, "PBEsol": 2}}, "with pure p spin": {"all_electron_a_in_HSE06_MHz": -145, "VASP's_error_percent": {"HSE06": 3, "r²SCAN": -15, "PBEsol": 8}}, "VASP's_error_in_b_in_HSE06_percent": -1}}, "¹⁷O": {"I": "5/2", "γ/2π_MHz/T": -5.774, "Q_barn": -0.0256, "natural_abundance_percent": 0.038, "tests_on_radicals": {"with s-like spin": {"all_electron_a_in_HSE06_MHz": -275, "VASP's_error_percent": {"HSE06": 3, "r²SCAN": 15, "PBEsol": 6}}, "with pure p spin": {"all_electron_a_in_HSE06_MHz": -58.8, "VASP's_error_percent": {"HSE06": 5, "r²SCAN": 69, "PBEsol": 19}}, "VASP's_error_in_b_in_HSE06_percent": 2}}}, "about_the_shells": "No symmetry was imposed on the runs. The approximate point group has those of the crystal's operations that keep the nearby atoms within 0.07 Å (0.2 Å in a flexible network, if its bonds match), and the main spins and their couplings within 15%, in HSE06 or on a mesh if one was run. Spins and tensors are averaged over it, since the supercell and its k-point often have less symmetry than the defect. Where they split like nuclei by more than that, the group found is too low. A shell is the nuclei of one element that lie about as far from the defect's middle and whose principal values match within about 5% of the largest, by symmetry or by chance. Its values are their mean, and its place, neighbours and axis are those of one of them. Only the defect's own atoms, those with the most spin and the most strongly coupled are given, and none that lies nearly as close to the defect's image in the next cell. The values are for one frozen structure, whose spin can be gathered on fewer atoms than ESR finds. A real centre that hops or tunnels between like distortions shows their average, and one on another of the host's sites may differ.", "approximate_point_group": "C1", "shells": [{"nucleus": "¹⁹F", "count": 1, "role": "the defect's own", "place_Å": "0.63 0.59 -0.89", "from_the_nearest_atom_with_the_most_spin_Å": 2.19, "neighbours": "1 Si at 1.74 Å", "spin_on_each_atom": {"HSE06": 0.101, "DD-PBE0": 0.099, "r²SCAN": 0.1, "PBEsol": 0.105}, "spin_in_its_sphere_in_HSE06": {"s": 0.005, "p": 0.07}, "isotropic_a_MHz": {"HSE06": 526, "DD-PBE0": 562, "r²SCAN": 552, "PBEsol": 471}, "core's_part_of_a_in_HSE06_MHz": -106, "axial_b_MHz": {"HSE06": 165, "DD-PBE0": 164, "r²SCAN": 167, "PBEsol": 164}, "principal_values_in_HSE06_MHz": [856, 363, 360], "axis_of_b_in_HSE06": "0.30 -0.24 0.92"}, {"nucleus": "¹⁹F", "count": 1, "role": "the defect's own", "place_Å": "-0.94 -0.38 0.40", "from_the_nearest_atom_with_the_most_spin_Å": 2.8, "neighbours": "1 Si at 1.67 Å", "spin_on_each_atom": {"HSE06": 0.059, "DD-PBE0": 0.058, "r²SCAN": 0.06, "PBEsol": 0.062}, "spin_in_its_sphere_in_HSE06": {"s": 0.002, "p": 0.027}, "isotropic_a_MHz": {"HSE06": 214, "DD-PBE0": 222, "r²SCAN": 232, "PBEsol": 205}, "core's_part_of_a_in_HSE06_MHz": -40.3, "axial_b_MHz": {"HSE06": 66.5, "DD-PBE0": 65.2, "r²SCAN": 71.1, "PBEsol": 69.2}, "principal_values_in_HSE06_MHz": [347, 149, 145], "axis_of_b_in_HSE06": "0.94 0.12 0.33"}, {"nucleus": "²⁹Si", "count": 1, "role": "the one with the most spin in HSE06", "place_Å": "1.45 0.87 1.12", "neighbours": "3 O at 1.63 to 1.65 Å", "spin_on_each_atom": {"HSE06": 0.568, "DD-PBE0": 0.581, "r²SCAN": 0.567, "PBEsol": 0.534}, "spin_in_its_sphere_in_HSE06": {"s": 0.134, "p": 0.152, "d": 0.017}, "isotropic_a_MHz": {"HSE06": -1252, "DD-PBE0": -1276, "r²SCAN": -1252, "PBEsol": -1197}, "axial_b_MHz": {"HSE06": -54.1, "DD-PBE0": -56.2, "r²SCAN": -53.5, "PBEsol": -49.1}, "principal_values_in_HSE06_MHz": [-1360, -1200, -1196], "axis_of_b_in_HSE06": "0.40 0.84 0.38"}, {"nucleus": "¹⁷O", "count": 1, "place_Å": "2.25 0.38 2.49", "from_the_nearest_atom_with_the_most_spin_Å": 1.65, "neighbours": "2 Si at 1.60 to 1.65 Å", "spin_on_each_atom": {"HSE06": 0.096, "DD-PBE0": 0.095, "r²SCAN": 0.097, "PBEsol": 0.098}, "spin_in_its_sphere_in_HSE06": {"s": 0.007, "p": 0.069}, "isotropic_a_MHz": {"HSE06": -60.2, "DD-PBE0": -62.2, "r²SCAN": -64.8, "PBEsol": -58.7}, "core's_part_of_a_in_HSE06_MHz": 11.9, "axial_b_MHz": {"HSE06": -15.9, "DD-PBE0": -15.9, "r²SCAN": -16.3, "PBEsol": -15.4}, "principal_values_in_HSE06_MHz": [-91.9, -45.0, -43.5], "axis_of_b_in_HSE06": "0.55 0.36 0.75", "quadrupole_coupling_eQVzz/h_MHz": {"HSE06": -4.56, "DD-PBE0": -4.65, "r²SCAN": -4.29, "PBEsol": -4.3}, "η_in_HSE06": 0.53}, {"nucleus": "¹⁷O", "count": 1, "place_Å": "0.39 2.01 1.65", "from_the_nearest_atom_with_the_most_spin_Å": 1.65, "neighbours": "2 Si at 1.61 to 1.65 Å", "spin_on_each_atom": {"HSE06": 0.028, "DD-PBE0": 0.027, "r²SCAN": 0.027, "PBEsol": 0.029}, "spin_in_its_sphere_in_HSE06": {"s": 0.006, "p": 0.017}, "isotropic_a_MHz": {"HSE06": -56.1, "DD-PBE0": -55.2, "r²SCAN": -56.7, "PBEsol": -58.5}, "core's_part_of_a_in_HSE06_MHz": 1.96, "axial_b_MHz": {"HSE06": -4.15, "DD-PBE0": -4.16, "r²SCAN": -4.13, "PBEsol": -4.01}, "principal_values_in_HSE06_MHz": [-64.4, -52.2, -51.8], "axis_of_b_in_HSE06": "-0.13 0.95 0.27", "quadrupole_coupling_eQVzz/h_MHz": {"HSE06": -5.72, "DD-PBE0": -5.82, "r²SCAN": -5.48, "PBEsol": -5.44}, "η_in_HSE06": 0.18}, {"nucleus": "¹⁷O", "count": 1, "place_Å": "2.60 1.64 0.26", "from_the_nearest_atom_with_the_most_spin_Å": 1.63, "neighbours": "2 Si at 1.60 to 1.63 Å", "spin_on_each_atom": {"HSE06": 0.028, "DD-PBE0": 0.027, "r²SCAN": 0.027, "PBEsol": 0.029}, "spin_in_its_sphere_in_HSE06": {"s": 0.005, "p": 0.018}, "isotropic_a_MHz": {"HSE06": -44.2, "DD-PBE0": -43.7, "r²SCAN": -45.0, "PBEsol": -46.0}, "core's_part_of_a_in_HSE06_MHz": 2.37, "axial_b_MHz": {"HSE06": -4.42, "DD-PBE0": -4.39, "r²SCAN": -4.39, "PBEsol": -4.34}, "principal_values_in_HSE06_MHz": [-53.1, -40.1, -39.5], "axis_of_b_in_HSE06": "0.61 0.79 -0.05", "quadrupole_coupling_eQVzz/h_MHz": {"HSE06": -5.36, "DD-PBE0": -5.45, "r²SCAN": -5.13, "PBEsol": -5.07}, "η_in_HSE06": 0.35}, {"nucleus": "¹⁷O", "count": 1, "place_Å": "1.62 -1.55 -1.27", "from_the_nearest_atom_with_the_most_spin_Å": 3.41, "neighbours": "2 Si at 1.60 to 1.69 Å", "spin_on_each_atom": {"HSE06": 0.022, "DD-PBE0": 0.021, "r²SCAN": 0.023, "PBEsol": 0.024}, "spin_in_its_sphere_in_HSE06": {"s": 0.002, "p": 0.009}, "isotropic_a_MHz": {"HSE06": -14.8, "DD-PBE0": -14.3, "r²SCAN": -16.6, "PBEsol": -16.6}, "core's_part_of_a_in_HSE06_MHz": 1.41, "axial_b_MHz": {"HSE06": -2.36, "DD-PBE0": -2.33, "r²SCAN": -2.66, "PBEsol": -2.42}, "principal_values_in_HSE06_MHz": [-19.5, -12.5, -12.4], "axis_of_b_in_HSE06": "-0.01 0.60 0.80", "quadrupole_coupling_eQVzz/h_MHz": {"HSE06": -5.69, "DD-PBE0": -5.79, "r²SCAN": -5.46, "PBEsol": -5.38}, "η_in_HSE06": 0.3}, {"nucleus": "¹⁷O", "count": 1, "place_Å": "-0.17 -2.56 0.02", "from_the_nearest_atom_with_the_most_spin_Å": 3.95, "neighbours": "2 Si at 1.59 to 1.69 Å", "spin_on_each_atom": {"HSE06": 0.008, "DD-PBE0": 0.008, "r²SCAN": 0.009, "PBEsol": 0.01}, "spin_in_its_sphere_in_HSE06": {"s": 0.001, "p": 0.004}, "isotropic_a_MHz": {"HSE06": -5.08, "DD-PBE0": -4.63, "r²SCAN": -5.72, "PBEsol": -6.54}, "core's_part_of_a_in_HSE06_MHz": 0.63, "axial_b_MHz": {"HSE06": -1.12, "DD-PBE0": -1.08, "r²SCAN": -1.28, "PBEsol": -1.16}, "principal_values_in_HSE06_MHz": [-7.32, -4.01, -3.92], "axis_of_b_in_HSE06": "0.42 0.81 0.41", "quadrupole_coupling_eQVzz/h_MHz": {"HSE06": -5.54, "DD-PBE0": -5.63, "r²SCAN": -5.29, "PBEsol": -5.26}, "η_in_HSE06": 0.14}], "agreement_between_methods": {"about": "Each is against HSE06. The overlap is 1 − Σ|s − s′|/Σ(|s| + |s′|) over all atoms, and is 1 where their spins are the same. The counts and the mean are over the shells above that have a principal value of 5 MHz or more in HSE06, and the mean is of the changes' sizes, in the principal value whose axis lies nearest to that of HSE06's largest.", "DD-PBE0": {"overlap_of_the_atoms'_spins": 0.99, "shells_with_the_same_sign_of_a": "8 of 8", "same_strongest_shell": true, "mean_change_in_the_largest_principal_value_percent": 3}, "r²SCAN": {"overlap_of_the_atoms'_spins": 0.99, "shells_with_the_same_sign_of_a": "8 of 8", "same_strongest_shell": true, "mean_change_in_the_largest_principal_value_percent": 6}, "PBEsol": {"overlap_of_the_atoms'_spins": 0.97, "shells_with_the_same_sign_of_a": "8 of 8", "same_strongest_shell": true, "mean_change_in_the_largest_principal_value_percent": 7}}, "host_crystal": {"space_group": "P3_221", "primitive_cell_Å": ["4.9192 0.0000 0.0000", "-2.4596 4.2602 0.0000", "0.0000 0.0000 5.4160"], "supercell_matrix": [[-2, 1, 0], [-2, -3, 0], [2, 1, 2]], "nearest_image_Å": 13}, "run_times": ["a rough start in PBEsol or PBEsol+U, an HSE06 relaxation, and the couplings in HSE06 and then in the three other methods, in VASP (145 atoms): 4,098 s on 16 vCPUs (AMD EPYC)."]}